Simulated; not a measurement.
{"property": "core-level binding energies and their shifts (XPS)", "surface": "α-cristobalite SiO₂(101) with 4.9 single silanols per nm²", "species": "What this step leaves on the surface.", "step": "Oxidant's insertion, on α-cristobalite SiO₂(101) with 4.9 single silanols per nm²: first GaEt₃ binds at O–H and loses Et as C₂H₆; and in this step O₃ enters a C–H bond of the grafted group's Et", "equation": "O–GaEt₂* + O₃ → O–GaEt(CH₂CH₂–OOOH)*", "notation": "A star marks what is bound to the surface. The atoms before a grafted atom count the surface's hydrogens that its ligands have taken, and it may be bonded to more. Et is ethyl.", "molecules": ["GaEt₃, triethylgallium (TEGa)", "O₃, ozone"], "structure_from": "r²SCAN+rVV10 in our DFT code relaxed it, after a search with a learned potential. In that functional the step's energy is -2.52 eV, where a negative one is downhill. That doesn't show that the step occurs, and the product may have lower forms.", "series": ["Core levels after a step on several surfaces: first GaEt₃ binds at X–H and loses Et as C₂H₆; and in this step O₃ enters a C–H bond of the grafted group's Et, changing the surface", "Core levels after a step on α-cristobalite SiO₂(101) with 4.9 single silanols per nm²: first MEt₃ binds at O–H and loses Et as C₂H₆; and in this step O₃ enters a C–H bond of the grafted group's Et, changing the central atom M", "Core levels after a step on α-cristobalite SiO₂(101) with 4.9 single silanols per nm²: first GaL₃ binds at O–H and loses L as HL; and in this step O₃ enters a C–H bond of the grafted group's L, changing the ligand L"], "slab": "The slab was cut from the bulk crystal, with two sheets of tetrahedra. Its lowest layers are held at the bulk's places, and their cut bonds are capped with H. Its top was annealed with the learned potential PET-MAD-S 1.6, and r²SCAN+rVV10 then chose among several forms. Here its cell has 67 O, 32 Si, 25 H, Ga and 4 C in all, on 1.63 nm², which makes 0.61 of the added species per nm².", "definition": "A binding energy is the energy that takes one electron out of that atom's core shell, with the other electrons relaxed and the nuclei held, as in the main line of an X-ray photoelectron spectrum (XPS). It counts from the clean face's vacuum level, with the substrate's own lines held where they are on the clean face, as spectra are aligned in practice. A measured spectrum counts from the sample's Fermi level, and so lies several eV lower, so it's the distances between the lines here, the substrate's included, that compare with one. A shift is this line less the other, so that a positive one is a higher binding energy. Its initial-state part is the change in the depth of the shell's Kohn–Sham level without a hole, and its final-state part is the rest, which is negative where the hole is better screened. Satellites, multiplets and vibrations are left out.", "method": "Plane-wave PAW DFT in VASP 6.6.1, in r²SCAN, HSE06 and PBEsol, all on that one structure, with a cutoff of 450 eV, real-space projectors, Gaussian smearing of 0.05 eV, the Γ point, and the Coulomb kernel cut off across the vacuum. The PAW files are O, Si_GW, H, Ga_d and C. Each energy is the difference of two self-consistent total energies, with and without the hole (ΔSCF). The hole is spherical and has no spin, and the rest of the core is frozen. The runs have no spin. The electron leaves the slab. Our own classical correction turns the thin slab, with a hole in every cell, into a thick solid with one hole. It treats the hole as a charge in a layered dielectric (after Komsa and Pasquarello, Phys. Rev. Lett. 110, 095505, 2013), whose permittivity is the slab's own answer to a field in r²SCAN. With a hole the bands' fillings are held, with few or no empty bands, so VASP's warnings of too few bands and of their order are expected. The energy is minimised until a step gains under 3 meV, or for at most 16 steps (twice, if those still gain over 30), in PBEsol from the ground state's orbitals, and then in each other functional from the last one's. That aims at the state which grows out of the ground state, though where the hole pulls an empty level down, electrons can drift into it. Charges are Bader's, from critic2, and count the hole's own. They're only a rough guide to a shift, since a hole makes its atom's basin swell, and the border between two atoms of one element moves easily. So a species' gain of Bader electrons overstates what the hole draws from the slab, most of all where its atom is bonded to the surface. A bond here is a distance within about 0.4 Å of the sum of two covalent radii.", "scale": "The calculation gives only differences, so each functional is made to match one measured line of each element, which no shift depends on: Ga 2p3/2 at 1116.4 eV from the Fermi level in gallium (as given by the X-Ray Data Booklet), with HSE06 made to match r²SCAN on GaMe3 gas instead; O 1s at 539.9 eV in H2O gas (as given by Ozaki et al., 2016); C 1s at 290.84 eV in CH4 gas (as given by Wang and Chong, 2025); Si 2p3/2 at 107.1 eV in SiH4 gas (our estimate from the 107.3 eV that Ozaki et al., 2016 give for Si 2p, which we take for the doublet's centre). ", "known_errors": "Our lab check was on OH, water and small molecules on oxides, half of them on TiO₂. r²SCAN missed 14 measured shifts between two lines of one element in one sample by 0.30 eV on average, or 11% of their mean size (HSE06 by 0.31 eV and PBEsol by 0.29 eV), and by 1.1 at most, and had the right sign in 14 of the 14 of 0.2 eV or more. It missed 4 distances between lines of unlike elements by 0.34 eV on average, or 0.16% (HSE06 by 0.26 eV and PBEsol by 0.53 eV), and by 0.5 at most. That met our own marks. It had no case like this one, with such a species on this sort of substrate, so these values' errors may be larger. The scale of Ga is set in a metallic crystal, and carries over to other materials less well. On such scales r²SCAN's binding energies of gases were off from measurements by -0.1 to +0.1 eV for Sn, -1.2 to -0.3 eV for Ti, -1.1 to -0.3 eV for Cr, +0.3 to +0.4 eV for Fe and +0.2 to +0.9 eV for Co (at most 0.3%), and no other element was tested. A distance between such a line and another element's has that error too, and shifts between like compounds should be surer. On the molecules by which we chose the PAW files, r²SCAN's shifts differed on average from those of all-electron PySCF, whose whole core relaxes, by 0.04 eV for Ga (2%; 4 molecules; 0.29 eV in the final-state part alone), 0.03 eV for O (2%; 8 molecules; 0.05 eV in the final-state part alone), 0.05 eV for C (1%; 10 molecules; 0.03 eV in the final-state part alone) and 0.18 eV for Si (7%; 6 molecules; 0.11 eV in the final-state part alone). In tests on a few insulators and semiconductors, a line moved by 0.03 eV on average and 0.16 at most with the holes twice as far apart, at the same coverage (21 holes, in PBEsol); by 0.03 eV on average and 0.10 at most with a thicker slab (9 holes, in PBEsol); by 0.01 eV on average and 0.08 at most with a finer k-mesh (15 holes, in PBEsol); by 0.03 eV on average and 0.13 at most with a cutoff of 600 eV and exact projectors (9 holes, in r²SCAN). Between our thin slabs of one compound, the distance of the substrate's own lines from each other varies by up to about 0.4 eV (0.7 in SrTiO₃). No shift of a surface species from a free molecule was checked against measurements, and such a one also has the error of the face's vacuum level. The lines are for this coverage, and include the field of the species in the other cells. In three PBEsol tests outside metals, a quarter of the coverage moved a line by 0.14 to 0.37 eV, or 14 to 27% of the species' change to the vacuum level. A line also depends on its structure: bonds 0.02 Å shorter moved one molecule's Hf 4f by 0.22 eV.", "substrate": {"about": "Its own lines are of a hole on one atom near the clean slab's middle, which is only 4 Å under its outermost atoms, moved by their initial-state shifts to the mean of that element's atoms there.", "binding_energy_eV": {"Si 2p3/2": {"r²SCAN": 108.64, "HSE06": 108.69, "PBEsol": 108.4}, "O 1s": {"r²SCAN": 537.97, "HSE06": 537.95, "PBEsol": 537.94}}, "electronic_permittivity_in_the_slab's_middle_in_r²SCAN": 2.2, "change_of_the_vacuum_level_from_the_clean_face's_in_r²SCAN_eV": 0.07}, "lines": [{"line": "Ga 2p3/2", "atom": "Ga1", "which_is": "Ga in C4H10GaO3, bonded to 2 C, and to O of the surface", "atoms_like_it_with_itself": 1, "bond_lengths_ang": {"C": [1.96, 1.96], "surface O": [1.89]}, "height_over_the_clean_face's_outermost_heavy_atom_ang": 1.1, "binding_energy_eV": {"r²SCAN": 1122.9, "HSE06": 1122.95, "PBEsol": 1122.71}, "shifts": [{"from": "free GaEt3's Ga bonded to 3 C", "eV": {"r²SCAN": 0.14, "HSE06": 0.19, "PBEsol": 0.04}, "initial-state_part_in_r²SCAN_eV": 0.58, "final-state_part_in_r²SCAN_eV": -0.44}], "in_r²SCAN": {"bader_charge_without_and_with_the_hole_e": [1.47, 1.76], "species'_gain_of_bader_electrons_with_the_hole": 0.17, "correction_for_the_hole's_images_already_included_eV": 2.19}}, {"line": "O 1s", "atom": "O2", "which_is": "O in C4H10GaO3, bonded to H and O", "atoms_like_it_with_itself": 1, "bond_lengths_ang": {"H": [0.99], "O": [1.43]}, "hydrogen_bonds": ["donated to O, 1.73 Å from the H"], "height_over_the_clean_face's_outermost_heavy_atom_ang": 1.4, "doubt": "Its energy was slow to settle, probably as electrons drifted into a level that the hole pulls down. So every functional's value may include some or all of that transfer, and a measured line may be split, or lie higher. ", "binding_energy_eV": {"r²SCAN": 538.67, "HSE06": 538.83, "PBEsol": 538.57}, "shifts": [{"from": "the substrate's own line", "eV": {"r²SCAN": 0.69, "HSE06": 0.87, "PBEsol": 0.63}, "initial-state_part_in_r²SCAN_eV": 1.02, "final-state_part_in_r²SCAN_eV": -0.33}, {"from": "free O3's O bonded to O", "eV": {"r²SCAN": -3.08, "HSE06": -2.93, "PBEsol": -3.2}, "initial-state_part_in_r²SCAN_eV": -1.56, "final-state_part_in_r²SCAN_eV": -1.52}], "in_r²SCAN": {"bader_charge_without_and_with_the_hole_e": [-0.61, -0.38], "species'_gain_of_bader_electrons_with_the_hole": 0.08, "correction_for_the_hole's_images_already_included_eV": 2.22}}, {"line": "C 1s", "atom": "C3", "which_is": "C in C4H10GaO3, bonded to 2 H, C and Ga", "atoms_like_it_with_itself": 2, "bond_lengths_ang": {"H": [1.09, 1.09], "C": [1.52], "Ga": [1.96]}, "height_over_the_clean_face's_outermost_heavy_atom_ang": 1.7, "binding_energy_eV": {"r²SCAN": 289.39, "HSE06": 289.44, "PBEsol": 289.47}, "shifts": [{"from": "free GaEt3's C bonded to 2 H, C and Ga", "eV": {"r²SCAN": -0.09, "HSE06": -0.08, "PBEsol": -0.14}, "initial-state_part_in_r²SCAN_eV": 0.51, "final-state_part_in_r²SCAN_eV": -0.6}], "in_r²SCAN": {"bader_charge_without_and_with_the_hole_e": [-0.35, -1.17], "species'_gain_of_bader_electrons_with_the_hole": 0.1, "range_of_the_like_atoms'_initial-state_shifts_from_this_one_eV": [0.0, 0.21], "correction_for_the_hole's_images_already_included_eV": 2.22}}, {"line": "O 1s", "atom": "O4", "which_is": "O in C4H10GaO3, bonded to 2 O", "atoms_like_it_with_itself": 1, "bond_lengths_ang": {"O": [1.43, 1.44]}, "height_over_the_clean_face's_outermost_heavy_atom_ang": 2.3, "doubt": "Its energy was slow to settle, probably as electrons drifted into a level that the hole pulls down. So every functional's value may include some or all of that transfer, and a measured line may be split, or lie higher. ", "binding_energy_eV": {"r²SCAN": 540.41, "HSE06": 540.57, "PBEsol": 540.45}, "shifts": [{"from": "the substrate's own line", "eV": {"r²SCAN": 2.44, "HSE06": 2.61, "PBEsol": 2.51}, "initial-state_part_in_r²SCAN_eV": 2.96, "final-state_part_in_r²SCAN_eV": -0.52}, {"from": "free O3's O bonded to 2 O", "eV": {"r²SCAN": -6.88, "HSE06": -6.96, "PBEsol": -6.8}, "initial-state_part_in_r²SCAN_eV": -4.63, "final-state_part_in_r²SCAN_eV": -2.25}], "in_r²SCAN": {"bader_charge_without_and_with_the_hole_e": [-0.12, -0.03], "species'_gain_of_bader_electrons_with_the_hole": 0.08, "correction_for_the_hole's_images_already_included_eV": 2.25}}, {"line": "O 1s", "atom": "O5", "which_is": "O in C4H10GaO3, bonded to C and O", "atoms_like_it_with_itself": 1, "bond_lengths_ang": {"C": [1.44], "O": [1.44]}, "height_over_the_clean_face's_outermost_heavy_atom_ang": 2.8, "doubt": "Its energy was slow to settle, probably as electrons drifted into a level that the hole pulls down. So every functional's value may include some or all of that transfer, and a measured line may be split, or lie higher. ", "binding_energy_eV": {"r²SCAN": 538.78, "HSE06": 538.97, "PBEsol": 538.79}, "shifts": [{"from": "the substrate's own line", "eV": {"r²SCAN": 0.81, "HSE06": 1.02, "PBEsol": 0.84}, "initial-state_part_in_r²SCAN_eV": 1.32, "final-state_part_in_r²SCAN_eV": -0.51}, {"from": "free O3's O bonded to O", "eV": {"r²SCAN": -2.96, "HSE06": -2.78, "PBEsol": -2.99}, "initial-state_part_in_r²SCAN_eV": -1.26, "final-state_part_in_r²SCAN_eV": -1.7}], "in_r²SCAN": {"bader_charge_without_and_with_the_hole_e": [-0.55, -0.31], "species'_gain_of_bader_electrons_with_the_hole": 0.08, "correction_for_the_hole's_images_already_included_eV": 2.26}}, {"line": "C 1s", "atom": "C6", "which_is": "C in C4H10GaO3, bonded to 2 H, O and C", "atoms_like_it_with_itself": 1, "bond_lengths_ang": {"H": [1.09, 1.1], "O": [1.44], "C": [1.52]}, "height_over_the_clean_face's_outermost_heavy_atom_ang": 1.9, "binding_energy_eV": {"r²SCAN": 291.66, "HSE06": 291.74, "PBEsol": 291.6}, "shifts": [{"from": "free GaEt3's C bonded to 3 H and C", "eV": {"r²SCAN": 1.34, "HSE06": 1.4, "PBEsol": 1.26}, "initial-state_part_in_r²SCAN_eV": 2.15, "final-state_part_in_r²SCAN_eV": -0.81}], "in_r²SCAN": {"bader_charge_without_and_with_the_hole_e": [0.46, -0.6], "species'_gain_of_bader_electrons_with_the_hole": 0.07, "correction_for_the_hole's_images_already_included_eV": 2.24}}, {"line": "C 1s", "atom": "C7", "which_is": "C in C4H10GaO3, bonded to 3 H and C", "atoms_like_it_with_itself": 1, "bond_lengths_ang": {"H": [1.09, 1.09, 1.09], "C": [1.53]}, "height_over_the_clean_face's_outermost_heavy_atom_ang": 2.9, "binding_energy_eV": {"r²SCAN": 290.19, "HSE06": 290.21, "PBEsol": 290.19}, "shifts": [{"from": "free GaEt3's C bonded to 3 H and C", "eV": {"r²SCAN": -0.14, "HSE06": -0.13, "PBEsol": -0.15}, "initial-state_part_in_r²SCAN_eV": 0.41, "final-state_part_in_r²SCAN_eV": -0.55}], "in_r²SCAN": {"bader_charge_without_and_with_the_hole_e": [0.05, -1.07], "species'_gain_of_bader_electrons_with_the_hole": 0.08, "correction_for_the_hole's_images_already_included_eV": 2.34}}, {"line": "O 1s", "atom": "O8", "which_is": "surface O bonded to Si, and to Ga of the species", "atoms_like_it_with_itself": 1, "bond_lengths_ang": {"Si": [1.6], "species Ga": [1.89]}, "hydrogen_bonds": ["accepted from O, 1.73 Å from the H"], "height_over_the_clean_face's_outermost_heavy_atom_ang": -0.4, "binding_energy_eV": {"r²SCAN": 536.57, "HSE06": 536.55, "PBEsol": 536.63}, "shifts": [{"from": "the substrate's own line", "eV": {"r²SCAN": -1.4, "HSE06": -1.4, "PBEsol": -1.32}, "initial-state_part_in_r²SCAN_eV": -0.84, "final-state_part_in_r²SCAN_eV": -0.56}], "in_r²SCAN": {"bader_charge_without_and_with_the_hole_e": [-1.51, -0.86], "correction_for_the_hole's_images_already_included_eV": 2.07}}], "agreement_of_the_functionals": {"shifts_whose_sign_they_agree_on": 9, "shifts_whose_sign_they_disagree_on": 0, "other_shifts_within_0.1_eV_of_zero_in_one_or_more": 2, "their_mean_span": "0.16 eV, or 9% of the shifts' mean size"}, "clean_face's_top_atoms'_binding_energies_in_r²SCAN_eV": ["O bonded to H and Si, 0.3 Å deep: 538.52", "O bonded to 2 Si, 1.3 Å deep: 538.13", "O bonded to 2 Si, 1.9 Å deep: 538.04", "O bonded to 2 Si, 2.9 Å deep: 537.98"], "structure": {"about": "In Å, with z along the outward normal. The atoms with lines are numbered, and the rest of the species and the slab's nearest atoms follow.", "cell_ang": [[12.857, 0.0, 0.0], [-2.052, 12.692, 0.0], [0.0, 0.0, 22.0]], "atoms": ["Ga1 0.00 0.00 0.00", "O2 -3.15 0.13 0.29", "C3 0.03 -1.87 0.57", "O4 -2.08 -0.08 1.22", "O5 -2.12 -1.45 1.69", "C6 -1.42 -2.29 0.76", "C7 1.57 1.64 1.80", "O8 -1.17 0.04 -1.48", "H -1.97 -2.31 -0.19", "H -1.53 -3.27 1.23", "H -2.62 0.09 -0.56", "H 0.60 -2.03 1.49", "H 0.48 -2.48 -0.22", "C 0.48 1.75 0.72", "H 1.84 2.62 2.20", "H 1.23 1.02 2.63", "H 2.48 1.18 1.40", "H 0.85 2.39 -0.09", "H -0.41 2.22 1.15", "Si -1.36 -0.70 -2.88", "H -0.98 2.93 -0.57", "O 2.11 0.00 -1.17", "O 2.65 -3.14 -1.46", "O -0.84 0.31 -4.06", "H 2.41 -0.92 -1.15", "O -0.52 -2.09 -2.97", "O -2.90 -1.14 -3.17", "O -1.65 3.45 -1.03", "O 1.12 1.71 -2.87", "O -4.25 1.04 -2.97", "O -1.68 -4.45 -2.42", "H -4.05 2.90 -0.94", "Si -0.06 1.72 -3.99", "H 3.55 -3.21 -1.12", "Si 2.43 0.83 -2.55", "Si -4.37 -0.53 -3.38", "O 0.84 -4.25 -3.10", "Si -0.64 -3.65 -3.36", "Si 2.39 -3.89 -2.90"]}, "run_times": ["the ground state of a slab in VASP, in PBEsol and then r²SCAN and then HSE06, with its answer to a field (129 atoms): 1,584 s on 16 vCPUs (AMD EPYC).", "a core hole of a slab in VASP, in PBEsol and then r²SCAN and then HSE06, 8 runs (129 atoms): 735 to 1,254 s each on 16 vCPUs (AMD EPYC, Intel Xeon)."]}